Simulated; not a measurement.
{"formula": "Sm3SbO3", "space_group": "C2/m", "property": "lattice thermal conductivity", "of": {"temperature_K": 600}, "method": {"name": "the phonons' Boltzmann equation with three-phonon, four-phonon and isotope scattering, and wave-like tunnelling between branches, on forces from r²SCAN", "program": "Our DFT code, phono3py 4.13 and FourPhonon 1.3, with our own scripts for the force constants", "known_error": "In our test of r²SCAN near 300 K on 7 crystals with such strongly damped phonons, it was typically a factor of 1.4 from the measured value, and mostly too low."}, "notes": ["The conductivity is a mean over directions, for the perfect lattice as it is at 0 K, whether or not that survives to this temperature.", "The force constants were fitted to the forces in 100 randomly displaced supercells, with Born charges found by perturbation theory in our DFT code with r²SCAN.", "The strongest bonds set the cubic forces' share, which says little of a loosely held atom.", "The carriers' medians are weighted by the heat that each mode carries, and that of the free path needn't be the product of the other two. These medians follow whichever modes still carry the heat, so more scattering can raise them.", "Branches are counted from the lowest at each wavevector.", "The phonons' mesh has 650 wavevectors, and a listed mode's share of the heat is that of all its equivalent wavevectors together. The modes nearest Γ also stand for the longer waves that the mesh misses, so their shares, and those of the lowest frequencies, depend on the mesh.", "Tunnelling between branches is in the conductivity, and is left out of the shares of the heat and of the medians.", "The 4f levels of Sm, which scatter phonons and hold heat in a real crystal, are left out.", "An element's sites are numbered in the order in which the structure lists them.", "Wavevectors q are in the reciprocal axes of the conventional cell.", "Our tests of these vibrations against measurement had no crystal with a partly filled 4f shell in the core.", "The values leave out spin–orbit coupling.", "The remaining notes are on the crystal's structure and ground state.", "Sm is calculated as trivalent, with its 4f electrons held in the core, so their moment and levels are left out. Its PAW file is pslibrary's, regenerated with an added f projector that was set by agreement with VASP.", "Sm's empty 4f level may really lie below the conduction band, and narrow the gap.", "The ground state's values with spin–orbit coupling are our DFT code's without it, plus the changes that VASP finds in r²SCAN, since our DFT code can't add it with our PAW files that hold 4f electrons in the core."], "caution": "Some of these results are doubtful; see the notes after them.", "structure": {"cell": {"a": 13.421, "b": 3.962, "c": 11.985, "beta": 118.65}, "sites": [["Sm", "4i", 0.1196, 0, 0.442], ["Sm", "4i", 0.1287, 0, 0.8987], ["Sm", "4i", 0.3446, 0, 0.7931], ["Sb", "4i", 0.379, 0, 0.3188], ["O", "4i", 0.0638, 0, 0.1991], ["O", "4i", 0.3105, 0, 0.5898], ["O", "4i", 0.3382, 0, 0.9876]], "relaxed_in": "r²SCAN", "starting_structure": "a measured one from the Crystallography Open Database"}, "values": {"conductivity_W_per_m_K": 1.4, "conductivity_by_axis_W_per_m_K": {"a": 1.2, "b": 2.0, "c": 1.1}, "isotopically_pure_conductivity_W_per_m_K": 1.4, "conductivity_in_100_nm_grains_W_per_m_K": 1.2, "conductivity_by_axis_within_one_100_nm_grain_W_per_m_K": {"a": 1.0, "b": 1.7, "c": 0.95}, "frequency_below_which_heat_is_carried_in_100_nm_grains_cm-1": {"50%": 54, "90%": 157}, "percent_of_heat_by_the_lowest_three_branches_in_100_nm_grains": 56, "lattice_thermal_diffusivity_mm2_per_s": 0.72, "isochoric_heat_capacity_MJ_per_m3_K": 2.0, "heat_carriers": {"median_free_path_nm": 11, "median_speed_km_per_s": 2.2, "median_lifetime_ps": 4.8, "percent_of_heat_capacity_that_carries_half_the_heat": 0.93}, "frequency_below_which_heat_is_carried_cm-1": {"50%": 46, "90%": 138}, "percent_of_heat_by_frequency_cm-1": {"0 to 25": 17, "25 to 50": 37, "50 to 75": 18, "75 to 100": 10, "100 to 125": 7, "125 to 150": 2, "150 to 175": 2, "175 to 200": 1, "200 to 225": 0, "over 225": 5}, "percent_of_heat_by_branch": {"1": 21, "2": 20, "3": 22, "4": 4, "5": 4, "6": 4, "7 to 42": 25}, "modes_that_carry_the_most_heat": [{"branch": 3, "at": "q = (0, 1/13, 0)", "equivalent_wavevectors": 2, "frequency_cm-1": 32, "speed_km_per_s": 4.9, "lifetime_ps": 18, "percent_of_heat": 3.7}, {"branch": 1, "at": "q = (1/5, 1/13, −1/5)", "equivalent_wavevectors": 4, "frequency_cm-1": 21, "speed_km_per_s": 2.3, "lifetime_ps": 41, "percent_of_heat": 2.9}, {"branch": 3, "at": "q = (1/5, 1/13, 0)", "equivalent_wavevectors": 4, "frequency_cm-1": 41, "speed_km_per_s": 4.6, "lifetime_ps": 10, "percent_of_heat": 2.8}, {"branch": 3, "at": "q = (1/5, 0, −1/5)", "equivalent_wavevectors": 2, "frequency_cm-1": 28, "speed_km_per_s": 4.4, "lifetime_ps": 19, "percent_of_heat": 2.6}, {"branch": 3, "at": "q = (1/5, 1/13, −1/5)", "equivalent_wavevectors": 4, "frequency_cm-1": 42, "speed_km_per_s": 4.5, "lifetime_ps": 7.8, "percent_of_heat": 2.0}, {"branch": 3, "at": "q = (1/5, 0, 0)", "equivalent_wavevectors": 2, "frequency_cm-1": 26, "speed_km_per_s": 4.5, "lifetime_ps": 15, "percent_of_heat": 1.9}, {"branch": 3, "at": "q = (0, 1/13, 1/5)", "equivalent_wavevectors": 4, "frequency_cm-1": 42, "speed_km_per_s": 4.3, "lifetime_ps": 7.4, "percent_of_heat": 1.8}, {"branch": 1, "at": "q = (1/5, 0, 0)", "equivalent_wavevectors": 2, "frequency_cm-1": 13, "speed_km_per_s": 2.3, "lifetime_ps": 47, "percent_of_heat": 1.7}], "heat_capacity_weighted_anharmonic_linewidth_percent_of_frequency": 6.7, "cubic_forces_at_classical_thermal_displacements_percent_of_harmonic": 24, "four_phonon_percent_of_heat_carrying_phonons_scattering": 15, "tunnelling_percent_of_conductivity": 22}, "ground_state": {"method": "r²SCAN", "program": "our DFT code", "energy_above_hull_meV_per_atom": 23, "magnetic_order_without_4f_moments": "none"}, "notes_on_the_results": {"notes": ["The conductivity would be 15% higher without four-phonon scattering, and unchanged in the relaxation-time approximation.", "Our own correction for the longest sound waves, which phono3py's mesh samples poorly, gives 10% of the conductivity.", "The grains' walls are taken to scatter every phonon. The conductivity in grains includes 0.31 W/(m K) of tunnelling, which was calculated again with the walls' scattering added to the modes' widths. The values by axis within one grain include tunnelling.", "Tunnelling isn't calculated again for the mean values without four-phonon scattering and with one isotope of each element, but is held at 0.31 W/(m K).", "By the fitted force constants, the lowest optical mode at Γ is 51 cm⁻¹, with 79% of its kinetic energy on Sm (44% on Sm3 and 31% on Sm2) and 18% on Sb; and the lowest mode of the waves that double the cell, at q = (0, 0, 1/2), is 34 cm⁻¹, moving the atoms mostly along b, with 70% of its kinetic energy on Sm (44% on Sm2 and 23% on Sm3) and 24% on Sb. Under 40 cm⁻¹ the fit can be off by tens of cm⁻¹, and can hide a weak instability. A mode can be low because its atoms are heavy, so these shares needn't show which atom is held most loosely.", "At 600 K its phonons are strongly damped. Heat then also shifts their frequencies, which is left out, and can change the value by a third or more.", "A separate calculation of its harmonic spectrum, by frozen waves, found no imaginary mode at its own wavevectors.", "The remaining notes are on the crystal's structure and ground state.", "At its size, the gap in r²SCAN is typically 20 to 40% too narrow, by our tests, and can be under half the real one."]}, "run_times": {"this_property": ["Drawing of randomly displaced supercells: 2 s on 4 vCPUs (AMD EPYC).", "Our DFT code, r²SCAN single point, 104 runs: from 9 s (42 atoms, 2×2×2 k-mesh) to 58 s (70 atoms, 24 k-points) on 16 vCPUs (AMD EPYC), summing to 33 min.", "Our DFT code, r²SCAN DFPT permittivity and Born charges with their ground state (14 atoms, 108 k-points, 1,024-point k-mesh for the field's response in a reduced basis): 12 min on 16 vCPUs (AMD EPYC).", "phono3py and FourPhonon, phonon Boltzmann transport with three-phonon scattering and randomly sampled four-phonon processes, after a fit of force constants to given forces (14 atoms, 650 three-phonon q-points): 5.2 min on 16 vCPUs (Intel Xeon).", "Together these used 13 vCPU-hours."]}}